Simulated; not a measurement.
{"formula": "FeZrF6", "space_group": "Immm", "property": "quasiparticle band gap", "method": {"name": "G₀W₀ from r²SCAN, without phonons or spin–orbit coupling, but for the values that name the coupling", "program": "VASP 6.6.1", "known_error": "In our tests on 16 magnetic insulators of 3d metals, G₀W₀ from r²SCAN missed the measured gap, mostly an optical one, by 0.35 eV on average and by 1.1 at worst, and was usually too narrow. Our tests of G₀W₀ on magnets broadened the response by 0.4 eV, and not by 0.1 as here, and didn't use VASP's spectral method."}, "notes": ["The d orbitals of Fe are filled as in the ground state, but neither r²SCAN nor G₀W₀ has a U.", "Whether the gap is direct is judged in the zone of the magnetic cell, which is twice as large as the crystal's primitive cell and folds its bands.", "Excitations within a partly filled d shell can absorb light far below this gap.", "VASP gives the quasiparticle levels, in the ground state's magnetic order, and our own scripts extrapolate them in k-points and basis and interpolate them between k-points.", "The remaining notes are on the crystal's structure and ground state.", "r²SCAN+U can choose the wrong magnetic order, or give one to a crystal that really has none.", "With a U, an order of the d orbitals can distort a crystal far more than it really does."], "caution": "Some of these results are doubtful; see the notes after them.", "values": {"band_gap_eV": 4.68, "gap_type": "direct, or nearly so", "least_direct_gap_eV": 4.68, "numerical_error_eV": 0.22, "band_gap_with_spin_orbit_eV": 4.67, "band_gap_in_r²SCAN_eV": 1.07, "quasiparticle_weight_at_valence_top": 0.66, "quasiparticle_weight_at_conduction_bottom": 0.68}, "structure": {"cell": {"a": 5.681, "b": 5.828, "c": 8.191}, "sites": [["Fe", "2a", 0, 0, 0], ["Zr", "2c", 0.5, 0.5, 0], ["F", "4i", 0, 0, 0.255], ["F", "8n", 0.2492, 0.2553, 0]], "relaxed_in": "r²SCAN+U (U = 2.5 eV on Fe)", "starting_structure": "a calculated one from the Materials Project"}, "ground_state": {"method": "r²SCAN+U", "program": "our DFT code", "energy_above_hull_meV_per_atom": 22, "band_gap_eV": 3.08, "magnetic_order": "antiferromagnetic"}, "notes_on_the_results": {"notes": ["Other k-points, in another valley or along a flat band, lie so near an edge in energy that whether the gap is direct is too close to tell.", "By their charge within the atoms' spheres, the states at the top are 87% Fe d, and those at the bottom 77% Fe d. In these runs r²SCAN's own gap is 1.07 eV. The electrons' permittivity ε∞, in the RPA on r²SCAN's orbitals, is 2.2 on the finest mesh. The quasiparticles' weights Z are 0.66 at the top and 0.68 at the bottom.", "Convergence: meshes of 3 and 8 k-points, with the screening and the empty bands cut off at 100 eV, put the two edge states 4.91 eV apart. Extrapolating the mesh changes that by −0.07 eV, and extrapolating the basis by −0.16 eV. These steps are numerical, and only their sum is G₀W₀'s gap. The basis's effect was found on a coarse mesh, in the chemical cell with parallel spins, with cutoffs of up to 390 eV, and carried to these states by a fit on their orbitals. The gap's numerical error is about ±0.22 eV, mostly from the basis.", "With spin–orbit coupling and the spins along c, the gap is 4.67 eV. The shifts are those of like states in self-consistent r²SCAN+U, at the edges' k-points and others near them in energy. That run has a U of 4 eV, starts from the collinear filling of the d orbitals, and tries no other.", "The main G₀W₀ runs broaden the response by 0.1 eV, on 512 frequencies, and find the self-energy by VASP's spectral method, with their GW step on an unpatched build. Those for the basis's effect, of which only the differences are used, broaden it by 0.4 eV, on 128, without that method. The numerical error has no term for either broadening, which can leave the gap too wide where the starting gap is narrow.", "The numerical error leaves out that of the integral over frequency in the basis's runs, which is least accurate for empty d levels.", "The remaining notes are on the crystal's structure and ground state.", "The crystal's relaxation began in space group Fm-3m with 8 atoms in the primitive cell, and didn't keep that symmetry."]}, "run_times": {"this_property": ["Our DFT code, r²SCAN+U single point with band energies (16 atoms, 192 k-points, bands at 1 k-point, spin-polarised): 13 s on 16 vCPUs (Intel Xeon)."]}}